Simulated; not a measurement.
{"formula": "Y2RhIr", "space_group": "P4/mmm", "property": "magnetic moments under pressure", "method": {"name": "r²SCAN, from cells of slightly less and more volume with the shape and atoms relaxed, at 0 K", "program": "dft", "known_error": "In our tests of r²SCAN on three strongly magnetic metals, the net moment's fall with pressure was within 12% of the measured one in two of them, but three times too small in YFe₂, and in 29 crystals whose d ln m/d ln V was 1 or more, another meta-GGA found no magnetic order in half, and typically differed by a factor of two in the rest."}, "notes": ["The values leave out spin–orbit coupling."], "caution": "Some of these results are doubtful; see the notes after them.", "values": {"log_moment_slope_with_log_volume": 4.07, "hydrostatic_bulk_modulus_GPa": 127}, "structure": {"cell": {"a": 3.419, "c": 6.825}, "sites": [["Y", "2g", 0, 0, 0.2512], ["Rh", "1c", 0.5, 0.5, 0], ["Ir", "1d", 0.5, 0.5, 0.5]], "relaxed_in": "r²SCAN", "starting_structure": "a calculated one from the Open Quantum Materials Database"}, "ground_state": {"method": "r²SCAN", "program": "dft", "energy_above_hull_meV_per_atom": 16, "magnetic_order": "ferromagnetic"}, "notes_on_the_results": {"notes": ["With 2% less and more volume (steps of 0.02 in ln V), and the shape and atoms relaxed, in the same magnetic order, the pressure changes by +2.64 and −2.42 GPa, which is a bulk modulus of 127 GPa. Each 1% of volume changes a by 0.33% and c by 0.35%.", "The integral of the spin density's size, which is 0.10 μB per atom, changes by −7.97% when squeezed and by +8.32% when stretched, so d ln m/d ln V is 4.07. The net moment changes by −0.006 and +0.005 μB per formula unit.", "Its elastic constants didn't settle whether the structure is mechanically stable, and these results are for it with its symmetry kept.", "The remaining notes are on the crystal's structure and ground state.", "The crystal lies 16 meV per atom above another structure of this formula, one from the Materials Project in space group Fm-3m.", "DFT often gives a metal weak moments that the real one lacks, so this one's may not be real."]}, "run_times": {"this_property": ["r²SCAN relaxation in a fixed cell, 7 runs (4 atoms, 2,700 k-points, spin-polarised): from 6 s (1 step) to 37 s (2 steps) on 16 vCPUs, summing to 2.5 min."]}}